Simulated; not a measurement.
{"formula": "GaTiI4", "space_group": "C2/m", "property": "magnetic ground state among collinear orders", "method": {"name": "r²SCAN+U+rVV10 (U = 1.4 eV on Ti)", "program": "dft", "known_error": "On oxides and halides with a U in our tests, it told rightly whether a magnet has a net moment or is an antiferromagnet in 158 of 184, missed measured ordered moments by 0.3 μB on average, and gave an order to 10 of 11 that really have none. Its competing phases and elements may have used any of our builds. Put on one zero, their energies agreed within 0.13 meV per atom in nine of ten, but about one magnetic run in fifty ended in another state."}, "notes": ["The moments are spins alone, and a site's is that within a sphere whose radius is about 0.4 of its atom's shortest bond.", "The values with spin–orbit coupling rest on a further run, with no atom moved and the spins started along c. All the others leave it out.", "In our tests on five chlorides and bromides, the gap in r²SCAN with a U was up to 1.5 eV too narrow.", "A U can give moments to a compound with one d electron that really has none, as it does the metal SrVO₃, and VO₂, whose ions really pair."], "caution": "Some of these results are doubtful; see the notes after them.", "values": {"magnetic_order": "antiferromagnetic", "kind_of_order_is_decided_in_this_method": true, "net_moment_μB_per_formula_unit": 0.0, "site_moments_μB": {"Ti": [1.05, -1.05]}, "with_spin_orbit": {"sizes_of_spin_moments_μB": {"Ti": 1.05}}, "without_it_on_the_same_k_points": {"sizes_of_spin_moments_μB": {"Ti": 1.05}}, "list_of_orders": [{"order": "the ground state's order (spins opposed in none of the Ti–Ti pairs at 4.20 Å, all at 7.69 Å and all at 7.82 Å)", "energy_meV_per_magnetic_atom": -3.5}, {"order": "spins opposed in none of the Ti–Ti pairs at 4.20 Å, all at 7.69 Å and none at 7.82 Å", "energy_meV_per_magnetic_atom": -3.2}, {"order": "spins opposed in none of the Ti–Ti pairs at 4.20 Å, none at 7.69 Å and all at 7.82 Å", "energy_meV_per_magnetic_atom": -0.5}, {"order": "parallel spins", "energy_meV_per_magnetic_atom": 0}, {"order": "spins opposed in all of the Ti–Ti pairs at 4.20 Å, all at 7.69 Å and half at 7.82 Å", "energy_meV_per_magnetic_atom": 6.1}]}, "structure": {"cell": {"a": 15.06, "b": 4.205, "c": 7.666, "beta": 117.66}, "sites": [["Ga", "2a", 0, 0, 0], ["Ti", "2d", 0, 0.5, 0.5], ["I", "4i", 0.1217, 0, 0.7617], ["I", "4i", 0.3762, 0, 0.6766]], "relaxed_in": "r²SCAN+U+rVV10 (U = 1.4 eV on Ti)", "starting_structure": "a calculated one from the Alexandria database"}, "ground_state": {"method": "r²SCAN+U+rVV10", "program": "dft", "energy_above_hull_meV_per_atom": 51}, "notes_on_the_results": {"notes": ["By their coarse meshes of k-points, the list's energies can be several meV off.", "Spins are parallel out to 4.20 Å, and opposed in all of the Ti–Ti pairs at 7.67 Å and in all at 7.82 Å.", "This is the lowest state found from 11 collinear starts. The list's distances and energies, per Ti, are from rougher runs with fewer k-points, on the structure relaxed from parallel spins. With the two compared states relaxed and with the full k-points, this state lies 3.4 meV per Ti below parallel spins. The list leaves out further states, from +6.2 up.", "The electrons with a U may settle in several states, and this is the lowest that a search found in this cell."]}}